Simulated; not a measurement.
{"formula": "Y2FeAuC", "space_group": "P4/mmm", "property": "optical response and colour of a metal", "method": {"name": "r²SCAN", "program": "dft", "known_error": "In our tests on 21 metals, its reflectance near 633 nm missed the measured one by 4 percentage points in the median, but by 19 to 28 in copper, TiN and AuAl₂, and in an earlier test by 38 in VN."}, "notes": ["The spectrum is that of independent particles, without local fields or spin–orbit coupling. The free electrons' damping isn't calculated, but taken as 0.1 eV. The transitions between bands are smeared by 0.1 eV, and their lifetimes, which would smooth peaks and dips, are left out.", "A reflectance is a flat surface's at normal incidence, and the colour is that of its mirror reflection in daylight. They and ε are means over polarisations. The film is free-standing and has that mean ε, and the sunlight is AM1.5G. The sphere is far smaller than the wavelength, and a value for a range is a mean over photon energy.", "r²SCAN puts the filled d bands of Au too high, so any transitions from them begin too low, in a true metal by some tenths of an eV. These are the figures of the magnetic order that is given, and can change much with that order. The plasma energy and colour can be far off if the moments are false.", "The lowest plasmon is taken as the first energy at which ε₁ rises through zero with an ε₂ under 2, or under 5 if that zero is sharp. The strongest peak of energy loss can lie far higher. Over 8 eV ε₁ often grazes zero, so the plasmon can be many eV wide, and another zero could have counted. Its energy hasn't been tested against measurement.", "The remaining notes are on the crystal's structure and ground state.", "r²SCAN can give a metal moments that are too large, or that the real one lacks, and can choose the wrong order."], "structure": {"cell": {"a": 4.981, "c": 3.738}, "sites": [["Y", "2e", 0, 0.5, 0.5], ["Fe", "1a", 0, 0, 0], ["Au", "1c", 0.5, 0.5, 0], ["C", "1b", 0, 0, 0.5]], "relaxed_in": "r²SCAN", "starting_structure": "a calculated one from the Alexandria database"}, "values": {"unscreened_plasma_energy_of_free_electrons_eV": 3.08, "least_unscreened_plasma_energy_over_polarisations_eV": 2.97, "polarisation_of_plasmon_and_onset": "none, as they are those of the mean ε", "lowest_plasmon_eV": 13.91, "interband_onset_eV": null, "reflectance_percent": {"450 nm": 48, "550 nm": 51, "633 nm": 47, "650 nm": 46}, "permittivity_at_633_nm": {"ε1": 6.2, "ε2": 18}, "interband_ε2": {"0.5 eV": 49, "0.75 eV": 28, "1 eV": 22, "1.25 eV": 14, "1.5 eV": 9.8, "2 eV": 19, "3 eV": 9.1, "5 eV": 6.6}, "colour_CIELAB": {"L*": 76, "a*": -2, "b*": 3, "C*": 3}, "sunlight_absorbed_by_an_opaque_piece_percent": 49, "daylight_through_a_10_nm_film_percent": 26, "width_of_hyperbolic_range_eV": 0.0, "absorption_of_a_small_sphere_in_water_um2_per_um3": {"400 to 700 nm": 19, "700 to 1350 nm": 8.5}, "mean_interband_ε2_from_800_to_2500_nm": 22}, "ground_state": {"method": "r²SCAN", "program": "dft", "energy_above_hull_meV_per_atom": 0, "magnetic_order": "antiferromagnetic"}, "notes_on_the_results": {"notes": ["The free electrons' plasma energy is 3.08 eV (3.0 across c and 3.3 along c). The mean ε₁ first rises through zero at 1.40 eV, but with an ε₂ of 11 that is too damped to count as a plasmon. The lowest zero that is sharp, or has little loss, is the plasmon at 13.91 eV.", "Up to 8 eV, the mean ε₂ of the transitions between bands has a local peak of 19 at 2.0 eV. It is already over 1 at 0.3 eV, the lowest energy that is looked at, so no onset is given. A clear window, in which it stays under 1 just above the plasmon, is looked for only where the plasmon lies under 5 eV.", "At 633 nm, by axis, ε is 6.9 + 15i across c and 4.9 + 24i along c. Depending on the polarisation, it reflects 44% across c and 54% along c, a contrast of 10 points.", "Between 0.5 and 5 eV, a small sphere of it in water absorbs with its most prominent peak at 1.46 eV, where its cross-section for each volume is 13 μm² per μm³ and ε is −1.3 + 9.6i for the polarisation that absorbs most. By 5 eV that cross-section has risen further, to 58. The sphere's plasmon needs ε₁ near −3.5 and a small ε₂.", "From 2.99 eV to 3.91 eV, ε₁ is negative for one polarisation and positive for another, and that is the widest of several such stretches. But to count as hyperbolic it has to be larger in size than ε₂ in both, and no such range is 0.05 eV wide. Within that stretch it comes nearest at 3.48 eV, where ε is 1.1 + 7.8i across c and −2.2 + 7.2i along c."]}, "run_times": {"this_property": ["r²SCAN single point with independent-particle optics (10 atoms, 490 k-points, 245-point k-mesh for the optics, 148 bands, k·p interpolation between the k-points, spin-polarised): 54 s on 16 vCPUs (AMD EPYC)."]}}